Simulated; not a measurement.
{"formula": "Mn3Fe", "space_group": "P4/mmm", "property": "plasma frequency and Fermi velocity", "method": {"name": "r²SCAN", "program": "The DFT code and BoltzTraP2 26.3.1", "known_error": "In our tests on 28 metals, its plasma frequencies missed the measured ones by 13% in the median and were mostly too high, most of all in the magnets Fe and FeSn, at 1.7 and 2.6 times the measured."}, "notes": ["BoltzTraP2 interpolated the bands from 343 irreducible k-points. The sums over the Fermi surface are at 300 K, without spin–orbit coupling. The plasma frequency is Drude's, unscreened. All electrons are taken to have one mean free path λ, which isn't calculated. Correlations that make electrons heavier are left out.", "These are the figures of the magnetic order that is given, and can change much with that order.", "The remaining notes are on the crystal's structure and ground state.", "r²SCAN puts the magnetic metals Cr, Fe and Co too low in energy beside many of their compounds, so one that has been made can seem unstable, most of all where that element is among its competing phases.", "r²SCAN can give a metal moments that are too large, or that the real one lacks, and can choose the wrong order.", "r²SCAN's large moments on Mn made several metals' volumes over 5% too large in our tests."], "caution": "The crystal's structure or ground state is in some doubt; see the notes after the results.", "structure": {"cell": {"a": 3.827, "c": 3.574}, "sites": [["Mn", "1a", 0, 0, 0], ["Mn", "2e", 0, 0.5, 0.5], ["Fe", "1c", 0.5, 0.5, 0]], "relaxed_in": "r²SCAN", "starting_structure": "a calculated one from the Open Quantum Materials Database"}, "values": {"plasma_frequency_eV": 3.34, "rms_fermi_velocity_1e5_m_per_s": 3.6, "resistivity_times_mean_free_path_1e-16_ohm_m2": 17.0, "lowest_plasma_frequency_eV": 3.09, "highest_plasma_frequency_eV": 3.79, "resistivity_times_mean_free_path_along_best_axis_1e-16_ohm_m2": 13.1, "resistivity_times_mean_free_path_along_worst_axis_1e-16_ohm_m2": 19.9, "spin_polarisation_of_current_percent": -34}, "ground_state": {"method": "r²SCAN", "program": "dft", "energy_above_hull_meV_per_atom": 49, "magnetic_order": "ferrimagnetic"}, "notes_on_the_results": {"notes": ["The plasma frequency is 3.09 eV in the ab plane and 3.79 along c, with a root mean square of 3.34.", "The resistivity times λ is 19.9 × 10⁻¹⁶ Ω m² in the ab plane and 13.1 along c, with a harmonic mean of 17.0.", "The mean plasma frequency is 1.92 eV for the majority spin and 2.74 eV for the minority spin, which add in squares. In these sums the two spins have 0.05 and 0.38 states per eV and atom, with root-mean-square velocities of 6.02 and 3.14 × 10⁵ m/s. With one relaxation time, the current's spin polarisation is 34%, in favour of the minority spin.", "The remaining notes are on the crystal's structure and ground state.", "The crystal's relaxation began in space group Pm-3m with 4 atoms in the primitive cell, and didn't keep that symmetry.", "A non-collinear magnetic order, of which none was calculated, is likely to be lower."]}, "run_times": {"this_property": ["r²SCAN single point with band energies (4 atoms, 3,744 k-points, bands at 140 k-points, spin-polarised): 24 s on 4 vCPUs (Intel Xeon).", "r²SCAN single point with band energies, 2 runs (4 atoms, 3,744 k-points, spin-polarised): 20 s (bands at 343 k-points) and 21 s (bands at 320 k-points) on 16 vCPUs (Intel Xeon).", "BoltzTraP2, band interpolation and Boltzmann transport, 2 runs (4 atoms, 11 bands): 11 s (140 irreducible k-points) and 13 s (343 irreducible k-points) on 4 vCPUs (Intel Xeon).", "Together these used 14 vCPU-minutes."]}}